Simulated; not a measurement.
{"title": "Infrared bands before and after a step. Next cycle's ligand exchange, on α-cristobalite SiO₂(101) with 4.9 single silanols per nm²: first HfCl₄ binds at O–H and loses Cl as HCl; then H₂O replaces the grafted group's Cl with OH, releasing HCl (three times); and in this step Zr(NMe₂)₄ binds at the grafted group's O–H and loses NMe₂ as HNMe₂", "sort": "next cycle's ligand exchange", "process": "Steps of this sort occur in a precursor's half-cycle of atomic layer deposition. These molecules and this surface are one of many combinations that were calculated for comparison, and need not be a working process.", "equation": "Hf–O–H* + Zr(NMe₂)₄ → Hf–O–Zr(NMe₂)₃* + HNMe₂", "notation": "A star marks what is bound to the surface. The atoms before a grafted atom count the surface's hydrogens that its ligands have taken, and it may be bonded to more. NMe₂ is dimethylamido.", "surface": "α-cristobalite SiO₂(101) with 4.9 single silanols per nm², carrying the product of O–H* + HfCl₄ → O–HfCl₃* + HCl, and then of O–HfCl₃* + H₂O → O–HfCl₂(OH)* + HCl, and then of O–HfCl₂(OH)* + H₂O → O–HfCl(OH)₂* + HCl, and then of O–HfCl(OH)₂* + H₂O → O–Hf(OH)₃* + HCl. Its Hf atom is bonded to one O and one OH of the face's own", "molecules": ["HfCl₄, hafnium tetrachloride", "H₂O, water", "Zr(NMe₂)₄, tetrakis(dimethylamido)zirconium (TDMAZ)", "HNMe₂, dimethylamine"], "series": [{"series": "on α-cristobalite SiO₂(101) with 4.9 single silanols per nm²: first HfCl₄ binds at O–H and loses Cl as HCl; then H₂O replaces the grafted group's Cl with OH, releasing HCl (three times); and in this step M(NMe₂)₄ binds at the grafted group's O–H and loses NMe₂ as HNMe₂", "what_changes": "the central atom M", "here": "Zr"}, {"series": "on α-cristobalite SiO₂(101) with 4.9 single silanols per nm²: first HfCl₄ binds at O–H and loses Cl as HCl; then H₂O replaces the grafted group's Cl with OH, releasing HCl (three times); and in this step ZrL₄ binds at the grafted group's O–H and loses L as HL", "what_changes": "the ligand L", "here": "NMe₂"}, {"series": "on α-cristobalite SiO₂(101) with 4.9 single silanols per nm², at a grafted M–OH: Zr(NMe₂)₄ binds at O–H and loses NMe₂ as HNMe₂", "what_changes": "the hydroxide or amide that is grafted beneath", "here": "Hf(OH)₃"}], "method": {"structures": "The slab was cut from the bulk crystal, with two sheets of tetrahedra. Its lowest layers are held at the bulk's places, and their cut bonds are capped with H. Its top was annealed with the learned potential PET-MAD-S 1.6, and r²SCAN+rVV10 then chose among several forms. The cell has r²SCAN+rVV10's own lattice constants. A learned potential (or in a few steps a rule) proposed the step's product, and r²SCAN+rVV10 in our DFT code relaxed it and the surface before the step. Lower forms may exist. The periodic cell is 12.86 by 12.86 Å at 99°, with about 10 Å of vacuum along z. For this record each method relaxed all but the 40 held atoms again, in that same cell, by our quasi-Newton optimiser on VASP's forces, to 0.015 eV/Å unless a doubt says otherwise.", "dft": "Plane-wave PAW DFT in VASP 6.6.1, with a cutoff of 520 eV, the Γ point alone, Gaussian smearing of 0.01 eV, a dipole correction, and no spin unless a note says so. A value is r²SCAN+rVV10's unless it names another method.", "vibrations": "Each method's force constants are from central differences of its forces, at ±0.03 Å, or ±0.015 Å for an H on C, N, O, F or another H. Only the atoms whose positions are listed move: the added and the reacting groups, some other groups whose bond to H the step stretches, shortens or turns, and some of the atoms that hold them. The others are held in place, and atoms that a translation of the slab relates share their constants.", "bands": "A band gathers nearby modes with one assignment, and gives their summed intensity and their mean wavenumber, weighted by the intensities of r²SCAN+rVV10's modes. Another method's modes, and those with every moving H replaced by D, are matched by overlap, and left out where that is poor. Modes under 300 cm⁻¹ aren't given, nor the slab's own, nor most that are dark because like groups move out of phase. A band's coupling is the kinetic energy that the held neighbours would have as free masses, as a share of its own. It's stated from 4%, where the band is less sure, and the band is left out from 8%, or from 30% for a ligand's own motion. Some that are given still lie among the slab's own phonons, and would mix with them.", "assignments": "Our code makes the assignments, by each bond's share of the potential energy and the bends' kinetic energies. Shares are rough for bends, and for bonds in a ring or a bridge, so a name with a share under half is unsure too. “On” lists a group's bonded neighbours, and a dash says nothing of a bond's order. Symmetric and antisymmetric compare a bridge's bonds to like atoms, and otherwise the like bonds of the atom that is named first. A skeletal bend changes the directions of the named atom's bonds to heavy atoms. Its share is scaled down above 1100 cm⁻¹, where such motion is mostly recoil. A group is called hydrogen-bonded if its H points towards a C, N, O or F within 2.2 Å, and weakly so within 2.6 Å. Those limits are 2.3 and 2.9 Å for a heavier chalcogen or halogen, and 1.8 and 2.05 Å for a hydride. A force constant is the Cartesian one between the bond's two atoms, along the bond, and not a valence one.", "intensities": "An intensity is the usual double-harmonic one, per mole of cells, for only the named directions of the field. The normal one is from the slope of the whole cell's dipole, so it includes the slab's screening, and is that for a field in the vacuum. That slope is found from the forces in fields of ±0.1 V/Å in PBEsol, and otherwise from the displacements. The in-plane one sums both directions, from PBEsol's Born charges by perturbation theory, with no dipole correction. These are rough on so few k-points, and what their sum misses zero by is taken off the slab's own heavy atoms. No in-plane one is given for a structure with spin, a gap under 0.5 eV or Born charges that failed our checks, where a band that looks weak may be strong for a field along the surface.", "anharmonicity": "“With anharmonicity” is an estimate for stretches of H, which takes each bond as a Morse oscillator whose exponent is from DFT's forces at ±0.06 Å, with one exponent for all of a carbon's H. It's rough for hydrogen-bonded groups."}, "known_errors": ["Against 27 measured bands of groups on oxides and nitrides, mostly as powders or films, r²SCAN+rVV10's wavenumbers (with anharmonicity for stretches of H, and otherwise harmonic) are a median 1.5% off, or 27 cm⁻¹, with 11 too high. 25 are within 6%, and the worst is 9% off. Of 24 differences of 20 cm⁻¹ or more between like bands, 19 have the right sign, and their median error is 60%. 2 more measured bands couldn't be matched with a calculated one. 1 hadn't finished, and couldn't turn the verdict. That missed our marks, which were a median of 2.5%, nine in ten within 6%, four signs in five, and differences to 50%.", "Intensities weren't checked on surfaces. In 21 measured bands of 8 small gases, r²SCAN+rVV10's are a median 18% off, and lie between 0.7 and 1.6 times the measured ones, which are themselves unsure by 10 to 20%.", "The former's intensities of over 10 km/mol changed by a median of under 1% (at most 87%).", "The former's intensities of over 10 km/mol changed by a median 3% (at most 25%).", "Wavenumbers are unscaled, and are for this one structure at rest, with its periodic images moving in phase. Overtones, Fermi resonances, line widths, temperature, other conformers and sites, and coupling to groups that are held are all left out."], "before_the_step": {"moving_atoms": "HfSi₃H₅O₆", "modes_given": "16 of 45", "bands": [{"assignment": "O–H stretch of OH on Hf", "at": "O117", "modes": 1, "harmonic_per_cm": {"r²SCAN+rVV10": 3928, "rev-vdW-DF2": 3804, "PBEsol": 3828}, "with_anharmonicity_per_cm": 3743, "harmonic_with_D_per_cm": 2864, "bond_Å": {"r²SCAN+rVV10": 0.954, "rev-vdW-DF2": 0.964, "PBEsol": 0.964}, "force_constant_eV_per_Å2": 53.3}, {"assignment": "O–H stretch of OH on Hf", "at": "O114", "modes": 1, "harmonic_per_cm": {"r²SCAN+rVV10": 3852, "rev-vdW-DF2": 3728, "PBEsol": 3752}, "with_anharmonicity_per_cm": 3667, "harmonic_with_D_per_cm": 2806, "normal_intensity_km_per_mol": {"r²SCAN+rVV10": 0.5, "rev-vdW-DF2": 0.9, "PBEsol": 1.2}, "bond_Å": {"r²SCAN+rVV10": 0.959, "rev-vdW-DF2": 0.969, "PBEsol": 0.969}, "force_constant_eV_per_Å2": 51.2}, {"assignment": "O–H stretch of OH on Hf", "at": "O111", "modes": 1, "harmonic_per_cm": {"r²SCAN+rVV10": 3807, "rev-vdW-DF2": 3683, "PBEsol": 3709}, "with_anharmonicity_per_cm": 3623, "harmonic_with_D_per_cm": 2771, "bond_Å": {"r²SCAN+rVV10": 0.962, "rev-vdW-DF2": 0.973, "PBEsol": 0.973}, "force_constant_eV_per_Å2": 49.6}, {"assignment": "O–H stretch of OH on Hf and Si", "at": "O104", "modes": 1, "harmonic_per_cm": {"r²SCAN+rVV10": 3693, "rev-vdW-DF2": 3574, "PBEsol": 3541}, "with_anharmonicity_per_cm": 3501, "harmonic_with_D_per_cm": 2688, "bond_Å": {"r²SCAN+rVV10": 0.969, "rev-vdW-DF2": 0.979, "PBEsol": 0.982}, "force_constant_eV_per_Å2": 46.2}, {"assignment": "O–H stretch of hydrogen-bonded OH on Si", "at": "O97", "modes": 1, "harmonic_per_cm": {"r²SCAN+rVV10": 3357, "rev-vdW-DF2": 3229, "PBEsol": 3110}, "with_anharmonicity_per_cm": 3090, "harmonic_with_D_per_cm": 2453, "bond_Å": {"r²SCAN+rVV10": 0.982, "rev-vdW-DF2": 0.994, "PBEsol": 1.002}, "force_constant_eV_per_Å2": 39.9, "hydrogen_bond": "1.77 Å from H to O"}, {"assignment": "Si–O stretch of O on Hf and Si", "at": "O98", "share_percent": 51, "mixed_with": "Hf–O stretch of O on Hf and Si (18%)", "modes": 1, "harmonic_per_cm": {"r²SCAN+rVV10": 1051, "rev-vdW-DF2": 1019, "PBEsol": 1036}, "harmonic_with_D_per_cm": 1045, "normal_intensity_km_per_mol": {"r²SCAN+rVV10": 370, "rev-vdW-DF2": 350, "PBEsol": 170}, "in_plane_intensity_km_per_mol": {"PBEsol": 34}, "bond_Å": {"r²SCAN+rVV10": 1.608, "rev-vdW-DF2": 1.621, "PBEsol": 1.619}, "force_constant_eV_per_Å2": 26.6}, {"assignment": "bend of OH on Hf and Si", "at": "O104", "share_percent": 36, "mixed_with": "Si–O stretch of OH on Si (21%); bend of OH on Si (18%)", "modes": 2, "harmonic_per_cm": {"r²SCAN+rVV10": 1005, "rev-vdW-DF2": 981, "PBEsol": 973}, "range_per_cm": [996, 1015], "by_field_per_cm": {"normal": 996, "in_plane": 1005}, "normal_intensity_km_per_mol": {"r²SCAN+rVV10": 16, "rev-vdW-DF2": 15, "PBEsol": 210}, "in_plane_intensity_km_per_mol": {"PBEsol": 430}}, {"assignment": "Si–O stretch of OH on Si", "at": "O97", "share_percent": 48, "mixed_with": "bend of OH on Si (24%); motion of the slab's own bonds (15%)", "modes": 1, "harmonic_per_cm": {"r²SCAN+rVV10": 934, "rev-vdW-DF2": 911, "PBEsol": 940}, "bond_Å": {"r²SCAN+rVV10": 1.614, "rev-vdW-DF2": 1.628, "PBEsol": 1.621}, "force_constant_eV_per_Å2": 28.0}, {"assignment": "Si–O stretch of OH on Hf and Si", "at": "O104", "share_percent": 48, "mixed_with": "torsion of OH on Si (17%)", "modes": 2, "harmonic_per_cm": {"r²SCAN+rVV10": 843, "rev-vdW-DF2": 821, "PBEsol": 846}, "range_per_cm": [839, 857], "by_field_per_cm": {"normal": 856, "in_plane": 842}, "normal_intensity_km_per_mol": {"r²SCAN+rVV10": 44, "rev-vdW-DF2": 41, "PBEsol": 43}, "in_plane_intensity_km_per_mol": {"PBEsol": 270}, "bond_Å": {"r²SCAN+rVV10": 1.668, "rev-vdW-DF2": 1.682, "PBEsol": 1.679}, "force_constant_eV_per_Å2": 19.9}, {"assignment": "Hf–O stretch of OH on Hf", "at": "O117", "coupling_percent": 6, "modes": 1, "harmonic_per_cm": {"r²SCAN+rVV10": 702, "rev-vdW-DF2": 685, "PBEsol": 700}, "harmonic_with_D_per_cm": 678, "normal_intensity_km_per_mol": {"r²SCAN+rVV10": 100, "rev-vdW-DF2": 96, "PBEsol": 71}, "in_plane_intensity_km_per_mol": {"PBEsol": 180}, "bond_Å": {"r²SCAN+rVV10": 1.917, "rev-vdW-DF2": 1.925, "PBEsol": 1.915}, "force_constant_eV_per_Å2": 25.1}, {"assignment": "bend of OH on Hf", "at": "O111 O114", "share_percent": 58, "coupling_percent": 11, "modes": 2, "harmonic_per_cm": {"r²SCAN+rVV10": 645, "rev-vdW-DF2": 636, "PBEsol": 647}, "range_per_cm": [625, 653], "harmonic_with_D_per_cm": 480}, {"assignment": "antisymmetric Hf–O stretch of OH on Hf", "at": "O111", "coupling_percent": 8, "modes": 1, "harmonic_per_cm": {"r²SCAN+rVV10": 552, "rev-vdW-DF2": 534, "PBEsol": 530}, "harmonic_with_D_per_cm": 535, "normal_intensity_km_per_mol": {"r²SCAN+rVV10": 0.8, "rev-vdW-DF2": 0.4, "PBEsol": 1.3}, "bond_Å": {"r²SCAN+rVV10": 2.026, "rev-vdW-DF2": 2.038, "PBEsol": 2.04}, "force_constant_eV_per_Å2": 14.5}, {"assignment": "torsion of OH on Hf", "at": "O111", "share_percent": 76, "coupling_percent": 14, "modes": 1, "harmonic_per_cm": {"r²SCAN+rVV10": 429, "rev-vdW-DF2": 419, "PBEsol": 419}, "harmonic_with_D_per_cm": 328}], "strongest_left_out_for_their_coupling": ["Hf–O stretch of OH on Hf", "skeletal bend at Hf on five O", "bend of OH on Hf and Si", "Hf–O stretch of O on Hf and Si", "Hf–O stretch of OH on Hf and Si"], "agreement": "rev-vdW-DF2's wavenumbers lie a mean 2.8% below r²SCAN+rVV10's, and it agrees on the order of 16 of 16 pairs of bands 20 to 200 cm⁻¹ apart. PBEsol's wavenumbers lie a mean 2.2% below r²SCAN+rVV10's, and it agrees on the order of 16 of 16 pairs of bands 20 to 200 cm⁻¹ apart.", "positions_Å": "Si73 4.95 7.44 11.15; Si74 1.25 10.60 11.10; Si81 5.07 12.34 11.45; O97 5.20 8.00 12.64; O98 1.51 11.19 12.57; H101 4.61 8.60 13.14; O104 4.75 11.67 12.94; Hf110 2.72 11.39 14.08; O111 3.86 9.73 14.28; H112 5.29 10.90 13.21; H113 3.62 9.13 15.00; O114 2.93 13.36 14.26; H116 3.70 13.93 14.29; O117 1.65 11.02 15.63; H118 1.05 11.32 16.31"}, "after_the_step": {"moving_atoms": "HfZrSi₃C₆H₂₂N₃O₆", "modes_given": "75 of 126", "bands": [{"assignment": "O–H stretch of OH on Hf", "at": "O114", "modes": 1, "harmonic_per_cm": {"r²SCAN+rVV10": 3864}, "with_anharmonicity_per_cm": 3678, "harmonic_with_D_per_cm": 2815, "bond_Å": {"r²SCAN+rVV10": 0.958}, "force_constant_eV_per_Å2": 51.3}, {"assignment": "O–H stretch of OH on Hf and Zr", "at": "O117", "modes": 1, "harmonic_per_cm": {"r²SCAN+rVV10": 3835}, "with_anharmonicity_per_cm": 3647, "harmonic_with_D_per_cm": 2793, "normal_intensity_km_per_mol": {"r²SCAN+rVV10": 1.4}, "bond_Å": {"r²SCAN+rVV10": 0.96}, "force_constant_eV_per_Å2": 50.5}, {"assignment": "O–H stretch of OH on Hf and Si", "at": "O104", "modes": 1, "harmonic_per_cm": {"r²SCAN+rVV10": 3607}, "with_anharmonicity_per_cm": 3409, "harmonic_with_D_per_cm": 2626, "bond_Å": {"r²SCAN+rVV10": 0.975}, "force_constant_eV_per_Å2": 44.3}, {"assignment": "antisymmetric C–H stretch of CH₃ on N", "modes": 6, "harmonic_per_cm": {"r²SCAN+rVV10": 3059}, "range_per_cm": [3019, 3089], "with_anharmonicity_per_cm": 2925, "harmonic_with_D_per_cm": 2263, "normal_intensity_km_per_mol": {"r²SCAN+rVV10": 24}, "bond_Å": {"r²SCAN+rVV10": 1.095}, "force_constant_eV_per_Å2": 29.1}, {"assignment": "C–H stretch of CH₃ on N", "at": "C149", "modes": 1, "harmonic_per_cm": {"r²SCAN+rVV10": 3013}, "with_anharmonicity_per_cm": 2883, "harmonic_with_D_per_cm": 2221, "normal_intensity_km_per_mol": {"r²SCAN+rVV10": 22}, "bond_Å": {"r²SCAN+rVV10": 1.098}, "force_constant_eV_per_Å2": 28.3}, {"assignment": "antisymmetric C–H stretch of CH₃ on N", "at": "C120 C122 C138 C140 C147", "modes": 5, "harmonic_per_cm": {"r²SCAN+rVV10": 2975}, "range_per_cm": [2968, 2987], "with_anharmonicity_per_cm": 2843, "harmonic_with_D_per_cm": 2202, "normal_intensity_km_per_mol": {"r²SCAN+rVV10": 63}, "bond_Å": {"r²SCAN+rVV10": 1.102}, "force_constant_eV_per_Å2": 27.3}, {"assignment": "symmetric C–H stretch of CH₃ on N", "at": "C120 C122 C138 C140 C147", "modes": 5, "harmonic_per_cm": {"r²SCAN+rVV10": 2936}, "range_per_cm": [2925, 2941], "with_anharmonicity_per_cm": 2803, "harmonic_with_D_per_cm": 2109, "normal_intensity_km_per_mol": {"r²SCAN+rVV10": 160}, "bond_Å": {"r²SCAN+rVV10": 1.101}, "force_constant_eV_per_Å2": 27.3}, {"assignment": "C–H stretch of CH₃ on N", "at": "C149", "mixed_with": "symmetric C–H stretch of CH₃ on N (16%)", "modes": 1, "harmonic_per_cm": {"r²SCAN+rVV10": 2935}, "with_anharmonicity_per_cm": 2804, "harmonic_with_D_per_cm": 2116, "normal_intensity_km_per_mol": {"r²SCAN+rVV10": 25}, "bond_Å": {"r²SCAN+rVV10": 1.102}, "force_constant_eV_per_Å2": 27.1}, {"assignment": "O–H stretch of hydrogen-bonded OH on Si", "at": "O97", "modes": 1, "harmonic_per_cm": {"r²SCAN+rVV10": 2009}, "harmonic_with_D_per_cm": 1503, "bond_Å": {"r²SCAN+rVV10": 1.062}, "force_constant_eV_per_Å2": 16.1, "hydrogen_bond": "1.56 Å from H to N"}, {"assignment": "antisymmetric deformation of CH₃ on N", "modes": 11, "harmonic_per_cm": {"r²SCAN+rVV10": 1481}, "range_per_cm": [1459, 1514], "harmonic_with_D_per_cm": 1064, "normal_intensity_km_per_mol": {"r²SCAN+rVV10": 29}}, {"assignment": "umbrella of CH₃ on N", "mixed_with": "antisymmetric deformation of CH₃ on N (15%)", "modes": 7, "harmonic_per_cm": {"r²SCAN+rVV10": 1443}, "range_per_cm": [1418, 1456], "harmonic_with_D_per_cm": 1075, "normal_intensity_km_per_mol": {"r²SCAN+rVV10": 18}}, {"assignment": "bend of OH on Si", "at": "O97", "modes": 1, "harmonic_per_cm": {"r²SCAN+rVV10": 1338}, "harmonic_with_D_per_cm": 959}, {"assignment": "rock of CH₃ on N", "share_percent": 68, "modes": 3, "harmonic_per_cm": {"r²SCAN+rVV10": 1275}, "range_per_cm": [1250, 1276], "normal_intensity_km_per_mol": {"r²SCAN+rVV10": 30}}, {"assignment": "torsion of OH on Si", "at": "O97", "share_percent": 51, "mixed_with": "rock of CH₃ on N (38%)", "modes": 1, "harmonic_per_cm": {"r²SCAN+rVV10": 1197}, "normal_intensity_km_per_mol": {"r²SCAN+rVV10": 0.1}}, {"assignment": "antisymmetric N–C stretch of CH₃ on N", "share_percent": 70, "mixed_with": "rock of CH₃ on N (15%)", "modes": 3, "harmonic_per_cm": {"r²SCAN+rVV10": 1163}, "range_per_cm": [1142, 1180], "bond_Å": {"r²SCAN+rVV10": 1.451}, "force_constant_eV_per_Å2": 20.1}, {"assignment": "rock of CH₃ on N", "mixed_with": "antisymmetric N–C stretch of CH₃ on N (9%)", "modes": 9, "harmonic_per_cm": {"r²SCAN+rVV10": 1093}, "range_per_cm": [1065, 1147], "harmonic_with_D_per_cm": 835}, {"assignment": "Si–O stretch of O on Hf and Si", "at": "O98", "share_percent": 51, "mixed_with": "Hf–O stretch of O on Hf and Si (17%)", "modes": 1, "harmonic_per_cm": {"r²SCAN+rVV10": 1048}, "harmonic_with_D_per_cm": 1041, "bond_Å": {"r²SCAN+rVV10": 1.609}, "force_constant_eV_per_Å2": 26.0}, {"assignment": "Si–O stretch of OH on Si", "at": "O97", "share_percent": 45, "mixed_with": "bend of OH on Hf and Si (28%); motion of the slab's own bonds (16%)", "modes": 2, "harmonic_per_cm": {"r²SCAN+rVV10": 998}, "bond_Å": {"r²SCAN+rVV10": 1.602}, "force_constant_eV_per_Å2": 29.4}, {"assignment": "symmetric N–C stretch of CH₃ on N", "share_percent": 80, "modes": 3, "harmonic_per_cm": {"r²SCAN+rVV10": 971}, "range_per_cm": [931, 974], "harmonic_with_D_per_cm": 840, "bond_Å": {"r²SCAN+rVV10": 1.453}, "force_constant_eV_per_Å2": 19.8}, {"assignment": "Si–O stretch of OH on Hf and Si", "at": "O104", "modes": 1, "harmonic_per_cm": {"r²SCAN+rVV10": 862}, "harmonic_with_D_per_cm": 872, "bond_Å": {"r²SCAN+rVV10": 1.664}, "force_constant_eV_per_Å2": 20.1}, {"assignment": "bend of OH on Hf and Zr", "at": "O117", "share_percent": 73, "modes": 1, "harmonic_per_cm": {"r²SCAN+rVV10": 663}, "harmonic_with_D_per_cm": 483, "normal_intensity_km_per_mol": {"r²SCAN+rVV10": 0.3}}, {"assignment": "Hf–O stretch of OH on Hf", "at": "O114", "share_percent": 44, "mixed_with": "bend of OH on Hf (16%)", "coupling_percent": 18, "modes": 2, "harmonic_per_cm": {"r²SCAN+rVV10": 594}, "range_per_cm": [581, 616], "harmonic_with_D_per_cm": 588, "normal_intensity_km_per_mol": {"r²SCAN+rVV10": 1.4}, "bond_Å": {"r²SCAN+rVV10": 1.982}, "force_constant_eV_per_Å2": 18.3}, {"assignment": "Hf–O stretch of OH on Hf and Zr", "at": "O117", "share_percent": 44, "coupling_percent": 7, "modes": 1, "harmonic_per_cm": {"r²SCAN+rVV10": 587}, "harmonic_with_D_per_cm": 576, "bond_Å": {"r²SCAN+rVV10": 2.026}, "force_constant_eV_per_Å2": 13.8}, {"assignment": "bend of OH on Hf", "at": "O114", "share_percent": 46, "mixed_with": "bend of OH on Hf and Si (19%)", "coupling_percent": 26, "modes": 1, "harmonic_per_cm": {"r²SCAN+rVV10": 567}, "harmonic_with_D_per_cm": 422}, {"assignment": "antisymmetric Zr–N stretch of N on two C and Zr", "at": "N121 N148", "share_percent": 40, "mixed_with": "rock of CH₃ on N (15%)", "modes": 1, "harmonic_per_cm": {"r²SCAN+rVV10": 547}, "harmonic_with_D_per_cm": 491, "bond_Å": {"r²SCAN+rVV10": 2.05}, "force_constant_eV_per_Å2": 16.6}, {"assignment": "Zr–O stretch of O on Hf and Zr", "at": "O111", "share_percent": 28, "mixed_with": "Zr–N stretch of N on two C and Zr (18%); Hf–O stretch of OH on Hf and Zr (16%)", "coupling_percent": 5, "modes": 1, "harmonic_per_cm": {"r²SCAN+rVV10": 545}, "bond_Å": {"r²SCAN+rVV10": 2.027}, "force_constant_eV_per_Å2": 11.9}, {"assignment": "Zr–N stretch of N on two C and Zr", "at": "N148", "share_percent": 37, "mixed_with": "rock of CH₃ on N (18%)", "modes": 1, "harmonic_per_cm": {"r²SCAN+rVV10": 524}, "harmonic_with_D_per_cm": 467, "bond_Å": {"r²SCAN+rVV10": 2.05}, "force_constant_eV_per_Å2": 16.2}, {"assignment": "skeletal bend at N on two C and Zr", "at": "N139", "share_percent": 28, "mixed_with": "Zr–N stretch of N on two C and Zr (25%)", "modes": 1, "harmonic_per_cm": {"r²SCAN+rVV10": 482}, "harmonic_with_D_per_cm": 424}, {"assignment": "bend of OH on Hf and Zr", "at": "O117", "share_percent": 79, "modes": 1, "harmonic_per_cm": {"r²SCAN+rVV10": 476}, "harmonic_with_D_per_cm": 372}, {"assignment": "skeletal bend at Zr on three N and two O", "at": "Zr119", "share_percent": 27, "mixed_with": "torsion of CH₃ on N (21%); skeletal bend at N on two C and Zr (19%)", "coupling_percent": 4, "modes": 1, "harmonic_per_cm": {"r²SCAN+rVV10": 318}, "harmonic_with_D_per_cm": 276, "normal_intensity_km_per_mol": {"r²SCAN+rVV10": 0.4}}], "strongest_left_out_for_their_coupling": ["Hf–O stretch of O on Hf and Zr", "torsion of CH₃ on N", "bend of OH on Hf and Si", "torsion of OH on Hf", "Hf–O stretch of OH on Hf and Si"]}, "difference_spectrum": {"about": "r²SCAN+rVV10's harmonic spectrum of the moving groups alone, after the step less before, for a field along the normal, with Gaussian lines 20 cm⁻¹ wide at half height. These are its largest peaks above 1030 cm⁻¹ that come from the bands given, each as the km/mol of one line of the same height. A band that only shifts makes a loss beside a gain, though one of the two can be too low or too weak to be listed. Gases aren't included. Nor are any groups that were held, whose intensities can change by as much or more, as an adsorbate screens or turns them.", "peaks": [{"per_cm": 3928, "mostly": "O–H stretch of OH on Hf"}, {"per_cm": 3807, "mostly": "O–H stretch of OH on Hf"}, {"per_cm": 3357, "mostly": "O–H stretch of hydrogen-bonded OH on Si"}, {"per_cm": 3057, "mostly": "antisymmetric C–H stretch of CH₃ on N"}, {"per_cm": 3013, "gain": 23, "mostly": "C–H stretch of CH₃ on N"}, {"per_cm": 2974, "gain": 56, "mostly": "antisymmetric C–H stretch of CH₃ on N"}, {"per_cm": 2937, "mostly": "symmetric C–H stretch of CH₃ on N"}, {"per_cm": 2009, "mostly": "O–H stretch of hydrogen-bonded OH on Si"}, {"per_cm": 1275, "gain": 29, "mostly": "rock of CH₃ on N"}, {"per_cm": 1179, "mostly": "antisymmetric N–C stretch of CH₃ on N"}, {"per_cm": 1055, "loss": 130, "mostly": "Si–O stretch of O on Hf and Si"}, {"per_cm": 1037, "mostly": "Si–O stretch of O on Hf and Si"}]}, "notes": ["rev-vdW-DF2 gives no values after the step. It relaxed to another structure than r²SCAN+rVV10's, in which H101–N139 and O97–H112 formed, and O104–H112 and O97–H101 parted.", "PBEsol gives no values after the step. It relaxed to another structure than r²SCAN+rVV10's, in which H101–N139 and O97–H112 formed, and O104–H112 and O97–H101 parted."], "run_times": ["r²SCAN+rVV10 relaxation in VASP, after a rough warm-up in PBEsol, 2 runs (118 to 145 atoms): 2,145 to 2,893 s each on 32 vCPUs (AMD EPYC).", "r²SCAN+rVV10 force constants and dipole derivatives by finite differences in VASP, after a rough warm-up in PBEsol, 21 runs (118 to 145 atoms): 1,181 to 12,230 s each on 32 vCPUs (AMD EPYC, Intel Xeon).", "rev-vdW-DF2 relaxation in VASP, after a rough warm-up in PBEsol, 4 runs (118 to 145 atoms): 1,823 to 11,569 s each on 16 vCPUs (AMD EPYC, Intel Xeon).", "rev-vdW-DF2 force constants and dipole derivatives by finite differences in VASP, after a rough warm-up in PBEsol, 14 runs (118 to 145 atoms): 1,167 to 11,999 s each on 16 vCPUs (AMD EPYC).", "PBEsol relaxation in VASP, after a rough warm-up in PBEsol, 4 runs (118 to 145 atoms): 1,221 to 8,053 s each on 16 vCPUs (AMD EPYC).", "PBEsol force constants and dipole derivatives by finite differences in VASP, after a rough warm-up in PBEsol, 14 runs (118 to 145 atoms): 677 to 6,025 s each on 16 vCPUs (AMD EPYC, Intel Xeon).", "PBEsol Born charges by perturbation theory in VASP, after a rough warm-up in PBEsol, 2 runs (118 to 145 atoms): 4,363 to 6,245 s each on 16 vCPUs (AMD EPYC).", "PBEsol forces in two fields along the normal in VASP, after a rough warm-up in PBEsol, 2 runs (118 to 145 atoms): 444 to 634 s each on 16 vCPUs (AMD EPYC)."]}